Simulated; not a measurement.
{"formula": "Cs2B2S3O13", "space_group": "P2_1/c", "property": "spin–orbit splittings at the band edges", "method": {"name": "r²SCAN with spin–orbit coupling", "program": "dft", "known_error": "In our tests on 11 semiconductors with no atom heavier than tellurium, r²SCAN's split-off energies were typically 5% under the measured ones (in Carrier and Wei, arXiv:cond-mat/0403409), while its gaps are usually too narrow, and its spin splittings have had only one test against measurement (Sakano et al., arXiv:1205.3005)."}, "notes": ["The bands, and so the gap, were made self-consistent with spin–orbit coupling, with no atom moved.", "The crystal has an inversion, which with time reversal keeps every level twofold, so no band's spins are split.", "Coordinates of k are in the reciprocal axes of the conventional cell.", "The remaining notes are on the crystal's structure and ground state.", "The gap in r²SCAN is typically 20 to 30% too narrow, by our tests."], "structure": {"cell": {"a": 14.856, "b": 6.732, "c": 12.498, "beta": 104.34}, "sites": [["Cs", "4e", 0.0082, 0.2263, 0.1377], ["Cs", "4e", 0.3823, 0.1711, 0.2359], ["B", "4e", 0.2518, 0.6368, 0.9806], ["B", "4e", 0.2577, 0.5474, 0.3761], ["S", "4e", 0.1786, 0.2416, 0.4537], ["S", "4e", 0.1927, 0.6842, 0.1664], ["S", "4e", 0.4142, 0.7453, 0.458], ["O", "4e", 0.0912, 0.1889, 0.8859], ["O", "4e", 0.1001, 0.6584, 0.0973], ["O", "4e", 0.1855, 0.0222, 0.4248], ["O", "4e", 0.1923, 0.2314, 0.0705], ["O", "4e", 0.206, 0.5236, 0.2567], ["O", "4e", 0.2171, 0.6792, 0.4365], ["O", "4e", 0.2155, 0.6241, 0.7154], ["O", "4e", 0.2605, 0.164, 0.917], ["O", "4e", 0.2654, 0.6229, 0.1036], ["O", "4e", 0.344, 0.5865, 0.9613], ["O", "4e", 0.3556, 0.5939, 0.3761], ["O", "4e", 0.4457, 0.6571, 0.5654], ["O", "4e", 0.4823, 0.6755, 0.9063]], "relaxed_in": "r²SCAN", "starting_structure": "a calculated one from the Materials Project"}, "values": {"r²SCAN_gap_without_the_coupling_eV": 6.82, "r²SCAN_gap_with_the_coupling_eV": 6.82, "valence_top_at": "near k = (0.5, 0.33, 0)", "conduction_bottom_at": "Γ", "valence_spin_splitting_meV": 0, "valence_spin_splitting_coefficient_α_eV_Å": 0, "conduction_spin_splitting_meV": 0, "conduction_spin_splitting_coefficient_α_eV_Å": 0}, "ground_state": {"method": "r²SCAN", "program": "dft", "energy_above_hull_meV_per_atom": 0, "magnetic_order": "none"}, "notes_on_the_results": {"notes": ["Without the coupling, neither edge is a threefold level that lies clear of the other bands, so no split-off energy is given."]}, "run_times": {"this_property": ["r²SCAN+SOC single point with band energies (80 atoms, 12 k-points, with a search for the band edges over many further k-points): 56 s on 16 vCPUs (AMD EPYC)."]}}